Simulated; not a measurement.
{"formula": "Sr3Mn2VO9", "space_group": "P2/c", "property": "band gap and magnetic moments under pressure", "method": {"name": "r²SCAN+U (U = 1.7 eV on Mn and 1 eV on V), from cells of slightly less and more volume with the shape and atoms relaxed, at 0 K", "program": "dft", "known_error": "In our tests of r²SCAN on nine mostly stiff crystals without moments, the gap's dE/d ln V was on average 1.0 eV from the measured one and its dE/dP 7 meV per GPa, though a soft crystal's error per GPa can be many times that, and those tests say nothing of a magnet's slopes."}, "notes": ["The remaining notes are on the crystal's structure and ground state.", "In our tests on oxides, the gap in r²SCAN with a U missed measured ones by 0.5 eV on average, and was about as often too wide as too narrow.", "r²SCAN+U can choose the wrong magnetic order, or give one to a crystal that really has none."], "structure": {"cell": {"a": 6.665, "b": 5.476, "c": 9.388, "beta": 90.66}, "sites": [["Sr", "2e", 0, 0.2453, 0.25], ["Sr", "4g", 0.3286, 0.2424, 0.5837], ["Mn", "4g", 0.1628, 0.2493, 0.9175], ["V", "2f", 0.5, 0.2589, 0.25], ["O", "2a", 0, 0, 0], ["O", "2c", 0, 0.5, 0], ["O", "2e", 0, 0.7367, 0.25], ["O", "4g", 0.3348, 0.0161, 0.8321], ["O", "4g", 0.3363, 0.2444, 0.087], ["O", "4g", 0.3413, 0.4741, 0.3326]], "relaxed_in": "r²SCAN+U (U = 1.7 eV on Mn and 1 eV on V)", "starting_structure": "a calculated one from the Alexandria database"}, "values": {"gap_slope_with_pressure_meV_per_GPa": -24.1, "gap_slope_with_log_volume_eV": 3.69, "least_direct_gap_slope_with_log_volume_eV": 3.5, "log_moment_slope_with_log_volume": 0.44, "hydrostatic_bulk_modulus_GPa": 153}, "ground_state": {"method": "r²SCAN+U", "program": "dft", "energy_above_hull_meV_per_atom": 48, "band_gap_eV": 0.52, "magnetic_order": "antiferromagnetic"}, "notes_on_the_results": {"notes": ["With 2% less and more volume (steps of 0.02 in ln V), and the shape and atoms relaxed, in the same magnetic order, the pressure changes by +3.28 and −2.83 GPa, which is a bulk modulus of 153 GPa. Each 1% of volume changes a by 0.31%, b by 0.43% and c by 0.26%, and the angles too.", "The r²SCAN+U gap changes by −79 meV when squeezed and by +68 meV when stretched, so dE/d ln V is 3.69 eV and dE/dP is −24.1 meV per GPa.", "The least direct gap changes by −75 meV when squeezed and by +65 meV when stretched, so its dE/d ln V is 3.50 eV and its dE/dP is −22.9 meV per GPa.", "The integral of the spin density's size, which is 0.51 μB per atom, changes by −0.88% when squeezed and by +0.89% when stretched, so d ln m/d ln V is 0.44.", "The remaining notes are on the crystal's structure and ground state.", "The crystal's relaxation began in space group P-3m1 with 15 atoms in the primitive cell, and didn't keep that symmetry.", "Against the structure on which the magnetic orders were first compared, the lowest one's relaxation shifts atoms by up to 0.12 Å."]}, "run_times": {"this_property": ["r²SCAN+U relaxation in a fixed cell, 7 runs (60 atoms, 60 k-points, spin-polarised): from 63 s (4 steps) to 4.3 min (5 steps) on 16 vCPUs, summing to 21 min.", "r²SCAN+U single point with band energies, 3 runs (60 atoms, 60 k-points, bands at 58 k-points, spin-polarised): 83 s to 3.7 min each on 16 vCPUs, summing to 6.5 min.", "Together these used 7.5 vCPU-hours."]}}